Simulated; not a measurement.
{"formula": "CsPbCl3", "space_group": "Pm-3m", "property": "an insulator's quasiparticle gap, as photoemission measures it", "method": {"name": "G₀W₀, starting from the crystal as relaxed in r²SCAN+rVV10", "program": "dft", "settings": {"start": "HSE06"}, "as_run": ["G₀W₀ from HSE06, by the DFT code, on the structure that r²SCAN+rVV10 relaxed in the DFT code, with the screening's full dependence on frequency and without spin–orbit coupling or phonons."], "by_quantity": ["band gap, least direct gap: G₀W₀ from HSE06"], "in_general": "One step of many-body perturbation theory corrects a starting functional's band edges for screened exchange and correlation. Excitons, phonons and spin–orbit coupling, which usually lower absorption edges, are left out. Started from r²SCAN it averaged 0.1 eV above 24 simple solids' measured gaps, and started from HSE06 0.3, scattering by 0.2. From r²SCAN, shallow filled d levels left gaps too narrow, by 1.4 eV in CuCl and 0.5 in ZnO, probably partly because our basis is incomplete. The DFT code calculates the quasiparticle levels. Our own scripts extrapolate them in plane waves and k-points, interpolate the corrections onto the crystal's denser bands, and for heavy atoms may estimate spin–orbit coupling from its effect in r²SCAN."}, "notes": ["G₀W₀ from HSE06, by the DFT code, on the structure that r²SCAN+rVV10 relaxed in the DFT code, with the screening's full dependence on frequency and without spin–orbit coupling or phonons."], "values": {"band_gap_by_G₀W₀_from_HSE06_in_eV": 3.94, "least_direct_gap_by_G₀W₀_from_HSE06_in_eV": 3.94, "excess_of_the_least_direct_gap_over_the_band_gap_by_G₀W₀_from_HSE06_in_eV": 0}, "structure": {"cell": {"a": 5.627}, "sites": [["Cs", "1a", 0, 0, 0], ["Pb", "1b", 0.5, 0.5, 0.5], ["Cl", "3c", 0, 0.5, 0.5]], "relaxed_in": "r²SCAN+rVV10", "starting_structure": "a calculated one from the Materials Project"}, "notes_on_the_results": {"notes": ["Band gap by G₀W₀: 3.94 eV, direct, at R.", "In HSE06, G₀W₀'s two edge states lie 2.65 eV apart. With bare exact exchange in place of HSE06's exchange and correlation they would lie 7.5 eV apart, so screening takes back 3.5 eV. The quasiparticles' weights Z are 0.81 at the top and 0.83 at the bottom.", "Convergence: 54 k-points, with the screening and the empty bands cut off at 100 eV, give an unconverged 3.53 eV. Extrapolating the mesh, from 32 and 54 points, changes that by +0.02 eV. Extrapolating the basis, by runs with harder PAW files and cutoffs of up to 260 eV on a coarser mesh, from r²SCAN, and by a remainder that is fitted to higher cutoffs in small cells, changes it by +0.39 eV. The numerical error is about ±0.08 eV, mostly from the basis.", "Spin–orbit coupling narrows r²SCAN's gap by 1.28 eV."], "on_the_method": {"caveats": ["The numerical error is about ±0.08 eV, mostly from the basis."], "uncertainty_of_the_calculation": {"band gap": "0.08 eV"}}}, "run_times": {"this_calculation": ["G₀W₀@HSE06 quasiparticle energies with their ground state, 3 runs (5 atoms, 427 bands, 100 eV screening cutoff): from 93 s (16 k-points) to 22 min (32 k-points) on 4 vCPUs, summing to 30 min.", "G₀W₀@r²SCAN quasiparticle energies with their ground state, 4 runs (5 atoms, 2 k-points): from 17 s (427 bands, 100 eV screening cutoff) to 5.8 min (1,722 bands, 260 eV screening cutoff) on 4 vCPUs (Intel Xeon), summing to 7.8 min.", "r²SCAN+rVV10 single point with band energies (5 atoms, 54 k-points, bands at 8 k-points): 3 s on 4 vCPUs (AMD EPYC).", "r²SCAN single point, 2 runs (5 atoms): 2 s (54 k-points) and 3 s (256 k-points) on 4 vCPUs (AMD EPYC).", "r²SCAN single point with band energies, 2 runs (5 atoms, 54 k-points): 2 s (bands at 11 k-points) and 7 s (bands at 36 k-points) on 4 vCPUs.", "r²SCAN+SOC single point with band energies (5 atoms, 54 k-points, with a search for the band edges over many further k-points): 10 s on 16 vCPUs (AMD EPYC).", "Together these used 2.6 vCPU-hours."]}}